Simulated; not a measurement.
{"formula": "LiNpNSe", "space_group": "R-3m", "property": "Mössbauer parameters", "of": {"nucleus": "237Np"}, "method": {"name": "r²SCAN", "program": "dft", "known_error": "In our tests its isomer shifts missed 6 measured ones by 6 mm/s on average, of a range of 92."}, "notes": ["The parameters are for atoms at rest. They are calculated with harder PAW data than usual. Velocities are for the γ ray of 59.54 keV. The coupling is eQVzz, for the ground level's tabulated quadrupole moment Q of +3886 mb (Stone, IAEA, INDC(NDS)-0833, 2021).", "The isomer shift is against NpAl₂, from the density at the nucleus by a straight line that is fitted to the measured shifts of 6 sites. So few sites, of which only one is in a metal, make the known error itself unsure. The one of Np(VI) was missed by 16 mm/s when it was left out of the fit. We haven't compared this nucleus's calculated couplings with measured ones.", "Spin–orbit coupling is left out, which can move the gradients at and beside Np. In our tests it moved some heavy elements' by next to nothing, and Bi's in Bi₂Se₃ by over half.", "The gradients are those of the magnetic state, whose order, uneven filling of the orbitals or slight distortion can give a site a gradient or an asymmetry that the structure's symmetry forbids.", "The remaining notes are on the crystal's structure and ground state.", "A partly filled 5f shell has several states in r²SCAN, and a calculation can end in one that is up to 0.1 eV per atom above the lowest, with another gap and another ranking of the magnetic orders.", "The ground state's moments on neptunium are the spins alone, without the orbital moments that spin–orbit coupling brings. The real moments on neptunium, and their order, may be quite different, or they may vanish.", "r²SCAN puts the filled 5f levels of neptunium too high and the empty ones too low, so the real gap may be much wider than r²SCAN's.", "With spin–orbit coupling a gap in r²SCAN is usually too narrow, so it needn't be nearer the real one than the gap without.", "r²SCAN can choose the wrong magnetic order, or give one to a crystal that really has none."], "structure": {"cell": {"a": 3.904, "c": 31.591}, "sites": [["Li", "6c", 0, 0, 0.1938], ["Np", "6c", 0, 0, 0.378], ["N", "6c", 0, 0, 0.3054], ["Se", "6c", 0, 0, 0.1104]], "relaxed_in": "r²SCAN", "starting_structure": "a calculated one from the Alexandria database"}, "values": {"sites": {"Np": {"isomer_shift_mm_per_s": -6, "quadrupole_coupling_mm_per_s": null}}}, "ground_state": {"method": "r²SCAN", "program": "dft", "energy_above_hull_meV_per_atom": 37, "magnetic_order": "antiferromagnetic"}, "notes_on_the_results": {"notes": ["At Np the calculation gives a quadrupole coupling eQVzz of +32.36 mm/s, from Vzz = +16.5 along c (towards a neighbouring N) and η = 0, with Vzz in 10²¹ V/m².", "No quadrupole coupling is given as a value, since the f shell may be partly filled, and this calculation can't be relied on for which of its orbitals are filled.", "No hyperfine field is given, since at Np it usually comes mostly from the 5f electrons' orbital moment, which needs spin–orbit coupling."]}, "run_times": {"this_property": ["r²SCAN single point with electric field gradients (8 atoms, 338 k-points, spin-polarised, 800 eV cutoff): 5.4 min on 4 vCPUs (Intel Xeon)."]}}